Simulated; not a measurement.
{"formula": "W2Ir2PtB5", "space_group": "Imm2", "property": "orbital make-up of the electronic states", "method": {"name": "r²SCAN, with Löwdin's projections of the states", "program": "our DFT code", "known_error": "In our tests on 61 crystals, our DFT code and VASP agreed within 0.05 eV on a centre and 1 point on a share nine times in ten, but another choice of orbitals often changes a share by 10 to 60% of itself, and typically moves a centre by 0.1 eV, or by 0.3 for an early metal's d and 0.7 for a metal's p."}, "notes": ["Our DFT code projects the states on free atoms' orbitals, made orthogonal by Löwdin's method, and our own script averages over energy, so counts and shares are approximate.", "A shell's centre is the mean energy of the middle 80% of its filled states, over all its element's atoms, and its marks are the means around their 10% and 90% points. Its count includes its share of the bonds, so a formally empty shell has one too.", "Energies are from the Fermi level, and states are counted down to −12 eV, or −17 for W 5d and B 2p. A shell may have gaps between its marks, so its centre is a mean and needn't be a level. Weight in a distant band can pull a mark far out, and the centre too.", "Densities of states are of both spins, and are converged to about 5%, except beside narrow peaks and in dips. Those at the Fermi level are averaged over about 0.1 eV, so beside a steep edge they take in its tail.", "The rest of the states lies in shells that aren't named, such as most elements' outer s, or in no orbital, as between the atoms. Most metals' empty p shells aren't projected on, so their neighbours' counts and shares take in part of that weight.", "These states are calculated without spin–orbit coupling, which would split Ir 5d, Pt 5d and W 5d."], "structure": {"cell": {"a": 2.89, "b": 15.791, "c": 4.719}, "sites": [["W", "4d", 0, 0.3468, 0], ["Ir", "4d", 0, 0.0954, 0.0019], ["Pt", "2a", 0, 0, 0.4973], ["B", "2b", 0, 0.5, 0.6376], ["B", "4d", 0, 0.2215, 0.2012], ["B", "4d", 0, 0.2209, 0.8001]], "relaxed_in": "r²SCAN", "starting_structure": "a calculated one, made by putting other elements into a structure from the Materials Project or the Crystallography Open Database and relaxing it with the learned potential PET-OMat"}, "values": {"filled_shells": {"W 5d": {"electrons_per_atom": 4.8, "centre_eV": -4.04, "lower_mark_eV": -8.2, "upper_mark_eV": -1.0}, "Ir 5d": {"electrons_per_atom": 7.8, "centre_eV": -4.17, "lower_mark_eV": -7.2, "upper_mark_eV": -1.4}, "Pt 5d": {"electrons_per_atom": 8.8, "centre_eV": -4.61, "lower_mark_eV": -7.2, "upper_mark_eV": -1.9}, "B 2p": {"electrons_per_atom": 2.5, "centre_eV": -5.47, "lower_mark_eV": -10.0, "upper_mark_eV": -1.9}}, "states_at_the_fermi_level_per_eV_per_atom": 0.33, "mean_states_per_eV_per_atom_in_ranges_from_the_fermi_level": {"−1.5 to 0 eV": 0.31, "−0.3 to 0 eV": 0.32, "0 to 0.3 eV": 0.38, "0 to 1.5 eV": 0.41}, "shares_at_the_fermi_level_percent": {"W 5d": 36, "Ir 5d": 32, "Pt 5d": 13, "B 2p": 13, "the rest": 6}, "states_at_the_fermi_level_per_eV_per_atom_of_its_element": {"W 5d": 0.61, "Ir 5d": 0.53, "Pt 5d": 0.44, "B 2p": 0.084}}, "ground_state": {"method": "r²SCAN", "program": "our DFT code", "energy_above_hull_meV_per_atom": 17, "magnetic_order": "none"}, "notes_on_the_results": {"notes": ["Within 1.5 eV of the Fermi level the density of states, per eV and atom and averaged over about 0.1 eV, is highest (0.48) at +0.75 eV. Within 1.5 eV of the Fermi level it is lowest (0.29) at −0.50 eV."]}, "run_times": {"this_property": ["Our DFT code, r²SCAN single point with density of states (10 atoms, 12×12×12 k-mesh, 23×23×23 k-mesh for the density of states): 97 s on 16 vCPUs (AMD EPYC)."]}}